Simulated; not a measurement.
{"formula": "C6H12Cl6N8O2P6", "space_group": "P-1", "property": "effective masses", "method": {"name": "r²SCAN+rVV10 without spin–orbit coupling or phonons, as the bare bands' conductivity masses, averaged over each edge's carriers at 300 K", "program": "The DFT code and BoltzTraP2 26.3.1"}, "notes": ["A carrier's mass is the harmonic mean over directions.", "The distance to the next band is the least at one k-point, among the states within 0.1 eV of the edge.", "A density-of-states mass gives the effective density of states at 300 K, and can lie under the conductivity mass where a band isn't parabolic.", "Coordinates of k are in the reciprocal axes of the conventional cell.", "The remaining notes are on the crystal's structure and ground state.", "In a crystal of molecules, the gap in r²SCAN+rVV10 was typically 35 to 45% narrower than by G₀W₀ in our tests."], "structure": {"cell": {"a": 8.016, "b": 8.458, "c": 9.208, "alpha": 104.46, "beta": 100.44, "gamma": 116.2}, "sites": [["C", "2i", 0.0428, 0.2194, 0.4243], ["C", "2i", 0.1095, 0.8701, 0.7412], ["C", "2i", 0.2437, 0.788, 0.748], ["H", "2i", 0.0729, 0.118, 0.4588], ["H", "2i", 0.0319, 0.8421, 0.8257], ["H", "2i", 0.1805, 0.3378, 0.4326], ["H", "2i", 0.1607, 0.6339, 0.711], ["H", "2i", 0.2004, 0.0241, 0.7778], ["H", "2i", 0.3461, 0.8462, 0.8685], ["P", "2i", 0.2337, 0.7775, 0.4505], ["P", "2i", 0.3261, 0.6248, 0.1951], ["P", "2i", 0.4036, 0.9902, 0.2764], ["O", "2i", 0.0171, 0.6926, 0.4533], ["N", "2i", 0.2361, 0.6054, 0.3323], ["N", "2i", 0.3054, 0.9648, 0.4092], ["N", "2i", 0.361, 0.8379, 0.6406], ["N", "2i", 0.3817, 0.8068, 0.1514], ["Cl", "2i", 0.1414, 0.3909, 0.9968], ["Cl", "2i", 0.2864, 0.0979, 0.1444], ["Cl", "2i", 0.4355, 0.4057, 0.7602]], "relaxed_in": "r²SCAN+rVV10", "starting_structure": "a measured one from the Crystallography Open Database"}, "values": {"electron_mass_mₑ": 4.7, "electron_masses_by_direction_mₑ": {"at 16° from [111]": 2.5, "at 15° from [1−11]": 5.4, "at 16° from [11−1]": 22}, "electron_density_of_states_mass_mₑ": 6.6, "effective_density_of_conduction_states_at_300_K_per_cm3": 4.3e+20, "conduction_bottom_at": "near k = (0.23, 0.43, −0.24)", "distance_to_the_next_conduction_band_eV": 0.09, "hole_mass_mₑ": 16, "hole_masses_by_direction_mₑ": {"at 13° from [111]": 8.2, "at 7° from [11−1]": 26, "at 12° from [1−10]": 35}, "hole_density_of_states_mass_mₑ": 12, "effective_density_of_valence_states_at_300_K_per_cm3": 1e+21, "valence_top_at": "zone-boundary point k = (0, 0, 0.5)", "distance_to_the_next_valence_band_eV": 0.0}, "ground_state": {"method": "r²SCAN+rVV10", "program": "dft", "energy_above_hull_meV_per_atom": 159, "magnetic_order": "none"}, "notes_on_the_results": {"on_the_method": {"known_error": "We have no test on crystals of molecules or on bands as narrow as its electrons' and holes', whose masses depend strongly on the functional, and whose real carriers often hop as small polarons."}}, "run_times": {"this_property": ["r²SCAN+rVV10 single point with band energies, 6 runs (40 atoms, 3×3×3 k-mesh): from 5 s (bands at 1 k-point) to 30 s (bands at 320 k-points) on 16 vCPUs, summing to 1.9 min.", "BoltzTraP2, band interpolation and Boltzmann transport (40 atoms, 4 bands, 330 irreducible k-points): 4 s on 4 vCPUs (Intel Xeon).", "Together these used 31 vCPU-minutes."]}}